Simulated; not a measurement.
{"formula": "Hf2Pt2InSb", "space_group": "I-42d", "property": "elastic stiffness", "method": {"name": "r²SCAN, from the stresses under strains of about 1% with the atoms relaxed, at 0 K", "program": "dft", "known_error": "In our tests of r²SCAN on semiconductors and insulators without moments, the bulk modulus was typically 6% from the measured one (167 crystals), and the shear modulus 4%, mostly too high (57)."}, "notes": ["The constants are the independent ones, in Voigt's notation, with x along a and y in the plane of a and b.", "The first three moduli are a polycrystal's, as Hill's means of Reuss's and Voigt's bounds, and they give the sound speeds and the Debye temperature. The hydrostatic bulk modulus is a single crystal's, in the limit of zero pressure. The minimum conductivity is Cahill's estimate of what vibrations alone would carry in the same solid fully disordered, at high temperature, and isn't the crystal's.", "An elastically stable crystal can still have unstable vibrations.", "The values leave out spin–orbit coupling.", "The remaining notes are on the crystal's structure and ground state.", "In an intermetallic compound, boride, carbide or silicide of a transition metal, the gap in r²SCAN can be too wide as well as too narrow."], "structure": {"cell": {"a": 6.342, "c": 12.727}, "sites": [["Hf", "8c", 0, 0, 0.2451], ["Pt", "8d", 0.2553, 0.25, 0.125], ["In", "4a", 0, 0, 0], ["Sb", "4b", 0, 0, 0.5]], "relaxed_in": "r²SCAN", "starting_structure": "a calculated one from the Open Quantum Materials Database"}, "values": {"bulk_modulus_GPa": 149, "shear_modulus_GPa": 68.2, "young_modulus_GPa": 177, "poisson_ratio": 0.3, "elastically_stable": true, "elastic_constants_GPa": {"C11": 226, "C12": 111, "C13": 110, "C33": 223, "C44": 76.8, "C66": 76.8}, "density_g_per_cm3": 12.8, "hydrostatic_bulk_modulus_GPa": 149, "bulk_modulus_bounds_GPa": [149, 149], "shear_modulus_bounds_GPa": [67.5, 68.9], "universal_anisotropy_index": 0.1, "bulk_over_shear_modulus": 2.18, "young_moduli_along_x_y_z_GPa": [152, 152, 150], "linear_compressibilities_along_x_y_z_per_TPa": [2.22, 2.22, 2.28], "longitudinal_sound_speed_km_per_s": 4.33, "transverse_sound_speed_km_per_s": 2.31, "mean_sound_speed_km_per_s": 2.58, "debye_temperature_K": 277, "minimum_lattice_thermal_conductivity_W_per_m_K": 0.65}, "ground_state": {"method": "r²SCAN", "program": "dft", "energy_above_hull_meV_per_atom": 0, "magnetic_order": "none"}, "run_times": {"this_property": ["r²SCAN relaxation in a fixed cell for the elastic constants, 4 runs (12 atoms, 75 k-points, 4 steps): 13 to 22 s each on 16 vCPUs (AMD EPYC), summing to 69 s."]}}